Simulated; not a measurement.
{"formula": "Mg2Pt3Zn4", "space_group": "C2/m", "property": "plasma frequency and Fermi velocity", "method": {"name": "r²SCAN", "program": "The DFT code and BoltzTraP2 26.3.1", "known_error": "In our tests on 28 metals, its plasma frequencies missed the measured ones by 13% in the median and were mostly too high, most of all in the magnets Fe and FeSn, at 1.7 and 2.6 times the measured."}, "notes": ["BoltzTraP2 interpolated the bands from 3494 irreducible k-points. The sums over the Fermi surface are at 300 K, without spin–orbit coupling. The plasma frequency is Drude's, unscreened. All electrons are taken to have one mean free path λ, which isn't calculated. Correlations that make electrons heavier are left out."], "values": {"plasma_frequency_eV": 6.16, "rms_fermi_velocity_1e5_m_per_s": 8.52, "resistivity_times_mean_free_path_1e-16_ohm_m2": 11.5, "lowest_plasma_frequency_eV": 5.84, "highest_plasma_frequency_eV": 6.39, "resistivity_times_mean_free_path_along_best_axis_1e-16_ohm_m2": 10.5, "resistivity_times_mean_free_path_along_worst_axis_1e-16_ohm_m2": 13.4}, "structure": {"cell": {"a": 8.802, "b": 3.915, "c": 8.216, "beta": 109.98}, "sites": [["Mg", "4i", 0.3368, 0, 0.7714], ["Pt", "2a", 0, 0, 0], ["Pt", "4i", 0.3308, 0, 0.4258], ["Zn", "4i", 0.0063, 0, 0.3445], ["Zn", "4i", 0.3307, 0, 0.1056]], "relaxed_in": "r²SCAN", "starting_structure": "a calculated one from the Alexandria database"}, "ground_state": {"method": "r²SCAN", "program": "dft", "energy_above_hull_meV_per_atom": 52, "magnetic_order": "none"}, "notes_on_the_results": {"notes": ["The plasma frequency is 6.39 eV along b, 6.24 normal to the bc plane and 5.84 along c, with a root mean square of 6.16. On their own k-mesh, these sums have 0.30 states per eV and atom at the Fermi level.", "The resistivity times λ is 10.5 × 10⁻¹⁶ Ω m² at 8° from the normal to the bc plane, 11.1 along b and 13.4 at 8° from c, with a harmonic mean of 11.5."]}, "run_times": {"this_property": ["r²SCAN single point with band energies, 9 runs (9 atoms, 320 k-points): from 8 s (bands at 448 k-points) to 25 s (bands at 1,164 k-points) on 16 vCPUs, summing to 2.4 min.", "BoltzTraP2, band interpolation and Boltzmann transport, 3 runs (9 atoms): from 13 s (5 bands, 164 irreducible k-points) to 14 s (6 bands, 1,101 irreducible k-points) on 4 vCPUs (Intel Xeon), summing to 40 s.", "BoltzTraP2, band interpolation and Boltzmann transport (9 atoms, 6 bands, 3,494 irreducible k-points): 35 s on 32 vCPUs (AMD EPYC).", "Together these used 59 vCPU-minutes."]}}